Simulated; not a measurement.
{"formula": "EuVO4", "space_group": "I4_1/amd", "property": "relaxed structure and ground state", "method": {"name": "PBE+D3", "program": "dft", "in_general": "The crystal is relaxed with density functional theory in a plane-wave PAW code, using PBE+D3, with spin. That is PBE, a GGA functional, with the D3(BJ) correction for dispersion forces. DFT starts from a learned potential's guess (PET-MAD or PET-OMat) where that lies near the starting structure, and from the starting structure too where the guess goes far. A few collinear magnetic orders are tried wherever a moment survives, and the relaxation keeps the starting symmetry unless such an order lowers it. All this is at 0 K, for perfectly ordered crystals, without zero-point energy, spin–orbit coupling or a Hubbard U.", "caveats": ["The ground state's runs didn't search the filling of the open d or f shell, so a state of lower energy, perhaps with a gap, may have been missed."]}, "caution": "Some of these results are doubtful; see the notes after them.", "values": {"volume_Å3_per_atom": 14.07, "density_g_per_cm3": 5.25, "formation_energy_eV_per_atom": -2.756, "band_gap_eV": 0.0, "magnetic_order": "ferromagnetic", "net_spin_moment_μB_per_formula_unit": 6.0, "largest_atomic_spin_moment_μB": 5.99}, "structure": {"origin_choice": 2, "cell": {"a": 7.273, "c": 6.386}, "sites": [["Eu", "4a", 0, 0.75, 0.125], ["V", "4b", 0, 0.25, 0.375], ["O", "16h", 0, 0.0676, 0.2045]], "relaxed_in": "PBE+D3", "starting_structure": "a calculated one from the Materials Project", "before_relaxation": {"space_group": "I4_1/amd", "origin_choice": 2, "cell": {"a": 7.295, "c": 6.402}, "sites": [["Eu", "4a", 0, 0.75, 0.125], ["V", "4b", 0, 0.25, 0.375], ["O", "16h", 0, 0.0685, 0.2043]]}}, "notes_on_the_results": {"notes": ["Relaxed EuVO₄: space group I4_1/amd, 12 atoms in the primitive cell, 14.07 Å³ per atom, 5.25 g/cm³", "Neighbours: Eu has 8 O (4 at 2.36 and 4 at 2.49 Å) [distorted EuO₈ triangular dodecahedron]. V has 4 O at 1.72 Å [VO₄ tetrahedron, angles 101 to 114°]. O has 1 V at 1.72 Å and 2 Eu at 2.36 and 2.49 Å. The shortest Eu–V distance is 3.19 Å, Eu–Eu 3.97 Å and V–V 3.97 Å.", "Formation energy: −2.756 eV per atom, from bcc Eu (space group Im-3m, antiferromagnetic in PBE+D3), bcc V (space group Im-3m) and O₂ molecules.", "A moment of about 6 μB marks Eu as trivalent, or nearly so. The real trivalent ion has no moment in its ground state, since its orbital moment, which is left out here, cancels its spin. PBE+D3 also puts its one empty majority-spin 4f level at or just above the Fermi level, which closes any real gap or makes it far too narrow.", "Magnetism: ferromagnetic, with a net moment of 6.00 μB per formula unit (μ₀M = 0.828 T). The moments within atomic spheres, whose radii are about 0.4 of each atom's shortest bond and so grow with it, are Eu 5.99, O −0.05 μB.", "This is the lowest state found from 21 collinear starts. On one structure close to the final one, rougher runs with fewer k-points give the states these energies in meV per Eu, by the share of Eu–Eu pairs that are opposed: parallel, 0; 1/4 at 3.97 Å and 3/4 at 6.01 Å, +18.6; half at 3.97 Å and half at 6.01 Å, +21; 3/4 at 3.97 Å and 1/4 at 6.01 Å, +30; all at 3.97 Å and all at 6.01 Å, +35. With each relaxed and with the full k-points, the best other state (1/4 at 3.97 Å and 1/4 at 6.01 Å) lies 12.5 meV per Eu higher.", "The starting symmetry leaves electrons in a partly filled degenerate level, so strains that split it were tried too, and led to this state.", "Spin–orbit coupling, which is left out here, splits an f shell's levels by itself, so the real crystal may have no such gain and no such distortion.", "Band gap (PBE+D3): none, as the valence and conduction bands overlap, by at least 0.13 eV. The density of states at the Fermi level, averaged over about 0.1 eV, is 1.77 per eV per atom. Its spin polarisation is 100%, in favour of the majority spin. It is a half-metal: the minority spin has a gap of 3.17 eV, with the Fermi level 0.65 eV above the gap's lower edge. But PBE puts europium's filled 4f states too high, which often closes a gap, and makes what is said of the two spins unreliable. The electrons here nearly fill whole bands, so the real crystal may well be a semiconductor."], "on_the_method": {"caveats": ["A moment of about 6 μB marks Eu as trivalent, or nearly so. The real trivalent ion has no moment in its ground state, since its orbital moment, which is left out here, cancels its spin. PBE+D3 also puts its one empty majority-spin 4f level at or just above the Fermi level, which closes any real gap or makes it far too narrow.", "The density of states at the Fermi level, averaged over about 0.1 eV, is 1.77 per eV per atom. Its spin polarisation is 100%, in favour of the majority spin. It is a half-metal: the minority spin has a gap of 3.17 eV, with the Fermi level 0.65 eV above the gap's lower edge. But PBE puts europium's filled 4f states too high, which often closes a gap, and makes what is said of the two spins unreliable."]}}, "run_times": {"this_calculation": ["PBE+D3 single point, 7 runs (12 atoms, spin-polarised): from 9 s (4×4×4 k-mesh, light settings) to 1.7 min (8×8×8 k-mesh) on 4 vCPUs, summing to 3.0 min.", "PBE+D3 relaxation (12 atoms, 6×6×6 k-mesh, spin-polarised, 7 steps): 37 s on 16 vCPUs (Intel Xeon).", "PBE+D3 single point, 15 runs (spin-polarised, light settings): from 8 s (12 atoms, 4×4×4 k-mesh) to 28 s (24 atoms, 48 k-points) on 4 vCPUs, summing to 4.2 min.", "PBE+D3 single point, 11 runs (spin-polarised): from 7 s (24 atoms, 64 k-points, light settings) to 38 s (24 atoms, 256 k-points) on 16 vCPUs, summing to 3.4 min.", "PBE+D3 relaxation, 7 runs (spin-polarised): from 14 s (12 atoms, 6×6×6 k-mesh, 7 steps) to 67 s (24 atoms, 108 k-points, 6 steps) on 16 vCPUs, summing to 3.5 min.", "PBE+D3 single point with band energies, 2 runs (12 atoms, 500 k-points, spin-polarised): 8 s (bands at 12 k-points) and 30 s (bands at 228 k-points) on 16 vCPUs (AMD EPYC).", "s-dftd3, D3 dispersion energies at several volumes (12 atoms): 1 s on 4 vCPUs (AMD EPYC).", "Together these used 2.7 vCPU-hours."]}}